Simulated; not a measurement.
{"formula": "NbC", "space_group": "Fm-3m", "property": "the optical frequencies, with the atoms that move in each", "method": {"name": "lattice dynamics at Γ, starting from the crystal as relaxed in vdW-DF3-opt2", "program": "VASP 6.6.1", "run_in": "vdW-DF3-opt2", "as_run": ["VASP calculated the vibrations at Γ from displacements in vdW-DF3-opt2, for the relaxed crystal."], "in_general": "The harmonic frequencies at the zone centre of the primitive cell are calculated in the ground state's own method and magnetic order, for a metal or an insulator. They leave out the longitudinal shift, anharmonicity and the rest of the zone, so they can't show that a crystal is stable. Against 15 or more crystals' measurements, r²SCAN's and HSE06's highest frequency was typically 2 or 3% off, more if soft. Our DFT code gives the force constants, or VASP the forces on displaced atoms, from which our own scripts take them. The scripts impose the crystal's symmetry and the acoustic sum rule, and find the modes."}, "notes": ["VASP calculated the vibrations at Γ from displacements in vdW-DF3-opt2, for the relaxed crystal."], "values": {"lowest_optical_vibration_at_Γ_in_cm⁻¹": 532, "highest_vibration_at_Γ_without_the_longitudinal_shift_in_cm⁻¹": 532}, "structure": {"cell": {"a": 4.47}, "sites": [["Nb", "4a", 0, 0, 0], ["C", "4b", 0.5, 0.5, 0.5]], "relaxed_in": "vdW-DF3-opt2", "starting_structure": "a measured one from the Crystallography Open Database"}, "notes_on_the_results": {"notes": ["Optical vibrations at Γ in cm⁻¹: 532 (×3). Its kinetic energy is 89% C and 11% Nb.", "Each element's frequency in cm⁻¹, if one of its atoms moved in every primitive cell, all in step, with the other atoms held, as a root mean square over sites and directions: Nb 180 and C 500. That leaves out the forces between an atom and its own copies, the nearest 3.2 Å away, so an atom that moved alone could be far faster. The root mean square of all the frequencies at Γ, with the three acoustic ones as zero, is 376 cm⁻¹."]}, "run_times": {"this_calculation": ["VASP, vdW-DF3-opt2 forces in one displaced cell for Γ phonons, 2 runs (2 atoms, 21×21×21 k-mesh): 74 to 81 s each on 16 vCPUs."]}}